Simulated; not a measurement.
{"formula": "Sr2Pt2Zn", "space_group": "Immm", "property": "orbital make-up of the electronic states", "method": {"name": "r²SCAN, with Löwdin's projections of the states", "program": "our DFT code", "known_error": "In our tests on 61 crystals, our DFT code and VASP agreed within 0.05 eV on a centre and 1 point on a share nine times in ten, but another choice of orbitals often changes a share by 10 to 60% of itself, and typically moves a centre by 0.1 eV, or by 0.3 for an early metal's d and 0.7 for a metal's p."}, "notes": ["Our DFT code projects the states on free atoms' orbitals, made orthogonal by Löwdin's method, and our own script averages over energy, so counts and shares are approximate.", "A shell's centre is the mean energy of the middle 80% of its filled states, over all its element's atoms, and its marks are the means around their 10% and 90% points. Its count includes its share of the bonds, so a formally empty shell has one too.", "In our tests against measurement (in arXiv:1505.05245 and arXiv:2007.11150), r²SCAN put the d states of Zn and Cd 1.6 to 3.2 eV too high.", "Energies are from the Fermi level, and states are counted down to −12 eV, or −17 for Zn 3d. A shell may have gaps between its marks, so its centre is a mean and needn't be a level. Weight in a distant band can pull a mark far out, and the centre too.", "Densities of states are of both spins, and are converged to about 5%, except beside narrow peaks and in dips. Those at the Fermi level are averaged over about 0.1 eV, so beside a steep edge they take in its tail.", "The empty d shell of Sr is projected on for the shares, and not for the counts.", "The d shell of Sr is wide enough to take in part of the neighbours' states, so its weight at the Fermi level can be too high.", "These states are calculated without spin–orbit coupling, which would split Pt 5d."], "caution": "Some of these results are doubtful; see the notes after them.", "structure": {"cell": {"a": 4.355, "b": 5.769, "c": 9.314}, "sites": [["Sr", "4i", 0, 0, 0.3053], ["Pt", "4g", 0, 0.2511, 0], ["Zn", "2b", 0, 0.5, 0.5]], "relaxed_in": "r²SCAN", "starting_structure": "a calculated one from the Alexandria database"}, "values": {"filled_shells": {"Pt 5d": {"electrons_per_atom": 9.4, "centre_eV": -3.06, "lower_mark_eV": -4.2, "upper_mark_eV": -1.8}, "Zn 3d": {"electrons_per_atom": 10.0, "centre_eV": -7.38, "lower_mark_eV": -7.5, "upper_mark_eV": -7.1}}, "states_at_the_fermi_level_per_eV_per_atom": 0.43, "mean_states_per_eV_per_atom_in_ranges_from_the_fermi_level": {"−1.5 to 0 eV": 0.34, "−0.3 to 0 eV": 0.39, "0 to 0.3 eV": 0.43, "0 to 1.5 eV": 0.54}, "shares_at_the_fermi_level_percent": {"Sr 4d": 40, "Pt 5d": 15, "the rest": 44}, "states_at_the_fermi_level_per_eV_per_atom_of_its_element": {"Sr 4d": 0.44, "Pt 5d": 0.16, "Zn 3d": 0.009}}, "ground_state": {"method": "r²SCAN", "program": "our DFT code", "energy_above_hull_meV_per_atom": 0, "magnetic_order": "none"}, "notes_on_the_results": {"notes": ["Within 1.5 eV of the Fermi level the density of states, per eV and atom and averaged over about 0.1 eV, is highest (0.88) at +1.45 eV. Within 1.5 eV of the Fermi level it is lowest (0.29) at −0.65 eV.", "The rest of the states lies in shells that aren't named, such as most elements' outer s, or in no orbital, as between the atoms. At the Fermi level it is so large that the named shells are a poor description. Most metals' empty p shells aren't projected on, so their neighbours' counts and shares take in part of that weight."]}, "run_times": {"this_property": ["Our DFT code, r²SCAN single point with density of states, 2 runs (5 atoms, 9×9×9 k-mesh, 17×17×17 k-mesh for the density of states): 16 to 29 s each on 16 vCPUs (AMD EPYC).", "Of these, the runs added for the analysis of the shells (methods run: r²SCAN) used 7.7 vCPU-minutes.", "Of these, the runs added for the analysis of the Fermi level (methods run: r²SCAN) used 4.3 vCPU-minutes.", "A calculation may also rest on runs that weren't added for it."]}}